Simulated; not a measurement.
{"formula": "CeNiAs", "space_group": "P-6m2", "property": "surface energy and work function", "of": {"face": "(0 0 0 1)", "terminations": ["Ce, with NiAs at 2.01 Å beneath it as cut", "NiAs, with Ce at 2.01 Å beneath it as cut"]}, "method": {"name": "r²SCAN on a slab", "program": "dft", "known_error": "In our r²SCAN tests on four faces of Fe and Ni, work functions were 0.25 to 1.0 eV too low, and Fe's mean surface energy matched measurement; other magnets' are untested."}, "notes": ["The slab was started in the crystal's magnetic order, and no other was tried at the face.", "Its f electrons can settle in other orbitals than the crystal's, which isn't checked directly. In our tests that moved a metal's surface energy by about 0.1 J/m², and made an oxide's far too high.", "The surface stress is rough: in our test on one face of a metal, it went from 0.8 to 1.9 N/m with the mesh and the thickness.", "The moments are sizes, for each element's outermost atoms, however deep those lie. Each is within a sphere whose radius is about 0.4 of its atom's shortest bond, so a change in that bond at the face changes the value by that alone.", "The cut breaks 20.7 Ce–As (3.10 Å) and 20.7 Ce–Ni (3.10 Å) bonds per nm², for the two new faces together.", "The slab's two sides differ, so its energy and stress are their means, and any pair of numbers is in the order of the terminations.", "The slab is bare and stoichiometric. A learned potential (PET-OMat) chose its cut and starting positions, from which r²SCAN relaxed it, with its middle held. A reconstruction may have been missed, and no other thickness was tried.", "The remaining notes are on the crystal's structure and ground state.", "A real form can lie above another if it is made at high pressure or temperature. DFT can also misrank two forms, as r²SCAN puts rutile above anatase, and hcp Co above bcc.", "r²SCAN leaves the 4f electron of trivalent Ce at the Fermi level, which can make an insulator a metal. A partly filled 4f shell has several states in r²SCAN, and a calculation can end in one that is up to 0.1 eV per atom above the lowest.", "r²SCAN can give a metal moments that are too large, or that the real one lacks, and can choose the wrong order."], "caution": "Some of these results are doubtful; see the notes after them.", "values": {"mean_surface_energy_J_per_m2": 1.58, "work_function_eV": [3.26, 5.09], "mean_tensile_surface_stress_averaged_over_directions_N_per_m": 1.1, "outer_atoms_move_out_from_slab_middle_A": [{"Ce": -0.05}, {"Ni": -0.1, "As": -0.14}], "moment_within_spheres_of_topmost_atoms_μB": [{"Ce": 1.12}, {"Ce": 0.37}], "their_moment_within_spheres_in_the_crystal_μB": [{"Ce": 0.88}, {"Ce": 0.88}]}, "structure": {"cell": {"a": 4.095, "c": 4.021}, "sites": [["Ce", "1a", 0, 0, 0], ["Ni", "1d", "1/3", "2/3", 0.5], ["As", "1f", "2/3", "1/3", 0.5]], "relaxed_in": "r²SCAN", "starting_structure": "a calculated one from the Materials Project", "slab": {"atoms": 12, "thickness_A": 16.1, "surface_cell": {"a": 4.09, "b": 4.09, "gamma": 120.0}}}, "ground_state": {"method": "r²SCAN", "program": "dft", "energy_above_hull_meV_per_atom": 40, "magnetic_order": "ferromagnetic"}, "notes_on_the_results": {"notes": ["Those differ slightly, which adds to the error of any difference between the runs, and can by itself fail a check.", "The final run, on a finer mesh than the relaxation's, leaves forces of up to 0.16 eV/Å, so the moves are rough.", "Another cut of this face gives 1.42 J/m².", "The remaining notes are on the crystal's structure and ground state.", "Another structure of this formula, one built by analogy with a form of CePdAs, in space group P6_3/mmc, lies 14 meV per atom below the crystal."]}, "run_times": {"this_property": ["The learned potential PET-OMat, first guess at the structure, which DFT may not use (3 atoms): 10 s on 4 vCPUs (AMD EPYC).", "The learned potential PET-OMat, screening and relaxations of candidate slabs, 3 runs (at most 96 atoms): from 23 s (1 face) to 1.7 min (12 faces) on 16 vCPUs (AMD EPYC), summing to 2.7 min.", "r²SCAN relaxation in a fixed cell, 2 runs (spin-polarised, cell with vacuum): 70 s (12 atoms, 81 k-points, 6 steps) and 2.5 min (24 atoms, 54 k-points, 5 steps) on 16 vCPUs (AMD EPYC).", "r²SCAN single point, 4 runs (spin-polarised): from 44 s (12 atoms, 196 k-points, cell with vacuum) to 3.1 min (24 atoms, 112 k-points, cell with vacuum) on 16 vCPUs (AMD EPYC), summing to 7.4 min.", "r²SCAN relaxation in a fixed cell (12 atoms, 81 k-points, spin-polarised, cell with vacuum, 5 steps): 4.0 min on 16 vCPUs (AMD EPYC).", "r²SCAN relaxation in a fixed cell (24 atoms, 45 k-points, spin-polarised, cell with vacuum, 7 steps): 62 min on 32 vCPUs (AMD EPYC).", "r²SCAN single point, 2 runs (spin-polarised): 1.8 min (3 atoms, 3,332 k-points) and 16 min (6 atoms, 1,862 k-points) on 4 vCPUs (AMD EPYC).", "r²SCAN single point (6 atoms, 1,904 k-points, spin-polarised): 3.0 min on 16 vCPUs (AMD EPYC).", "r²SCAN single point (24 atoms, 98 k-points, spin-polarised, cell with vacuum): 57 min on 32 vCPUs (Intel Xeon).", "r²SCAN relaxation in a fixed cell, with its SCF unconverged (24 atoms, 45 k-points, spin-polarised, cell with vacuum): 14 min on 16 vCPUs (AMD EPYC).", "r²SCAN single point, with its SCF unconverged (24 atoms, 98 k-points, spin-polarised, cell with vacuum): 37 min on 16 vCPUs (AMD EPYC).", "Together these used 84 vCPU-hours.", "These runs were for 4 cuts of its faces together."]}}